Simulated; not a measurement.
{"formula": "La7SbBr12", "space_group": "R-3", "property": "orbital make-up of the electronic states", "method": {"name": "r²SCAN+rVV10, with Löwdin's projections of the states", "program": "our DFT code", "known_error": "In our tests on 61 crystals, our DFT code and VASP agreed within 0.05 eV on a centre and 1 point on a share nine times in ten, but another choice of orbitals often changes a share by 10 to 60% of itself, and typically moves a centre by 0.1 eV, or by 0.3 for an early metal's d and 0.7 for a metal's p."}, "notes": ["Our DFT code projects the states on free atoms' orbitals, made orthogonal by Löwdin's method, and our own script averages over energy, so counts and shares are approximate.", "A shell's centre is the mean energy of the middle 80% of its filled states, over all its element's atoms, and its marks are the means around their 10% and 90% points. Its count includes its share of the bonds, so a formally empty shell has one too.", "Energies are from the Fermi level, and states are counted down to −12 eV, or −17 for La 5d, Sb 5s, Sb 5p and Br 4p. A shell may have gaps between its marks, so its centre is a mean and needn't be a level. Weight in a distant band can pull a mark far out, and the centre too.", "Densities of states are of both spins, and are converged to about 5%, except beside narrow peaks and in dips. Those at the Fermi level are averaged over about 0.1 eV, so beside a steep edge they take in its tail.", "The rest of the states lies in shells that aren't named, such as most elements' outer s, or in no orbital, as between the atoms. Most metals' empty p shells aren't projected on, so their neighbours' counts and shares take in part of that weight.", "The d shell of La is wide enough to take in part of the neighbours' states, so its weight in the filled states and at the Fermi level can be too high.", "The f shell of La is empty in the free atom, so its count is mixed in from other states, and its weight in the filled states and at the Fermi level depends much on the projection.", "These states are calculated without spin–orbit coupling, which would split Br 4p and Sb 5p."], "structure": {"cell": {"a": 15.576, "c": 10.049}, "sites": [["La", "3a", 0, 0, 0], ["La", "18f", 0.0504, 0.1752, 0.3249], ["Sb", "3b", 0, 0, 0.5], ["Br", "18f", 0.0288, 0.5938, 0.1673], ["Br", "18f", 0.0536, 0.1894, 0.8489]], "relaxed_in": "r²SCAN+rVV10", "starting_structure": "a calculated one from the Alexandria database"}, "values": {"filled_shells": {"La 5d": {"electrons_per_atom": 1.9, "centre_eV": -3.29, "lower_mark_eV": null, "upper_mark_eV": -0.2}, "La 4f": {"electrons_per_atom": 0.2, "centre_eV": -2.95, "lower_mark_eV": -5.4, "upper_mark_eV": -0.1}, "Sb 5s": {"electrons_per_atom": 1.3, "centre_eV": -9.49, "lower_mark_eV": -9.5, "upper_mark_eV": -9.0}, "Sb 5p": {"electrons_per_atom": 3.4, "centre_eV": -2.79, "lower_mark_eV": -3.3, "upper_mark_eV": -2.7}, "Br 4p": {"electrons_per_atom": 5.3, "centre_eV": -5.1, "lower_mark_eV": -5.8, "upper_mark_eV": -4.4}}, "states_at_the_fermi_level_per_eV_per_atom": 0.37, "mean_states_per_eV_per_atom_in_ranges_from_the_fermi_level": {"−1.5 to 0 eV": 0.2, "−0.3 to 0 eV": 0.5, "0 to 0.3 eV": 0.28, "0 to 1.5 eV": 2.8}, "shares_at_the_fermi_level_percent": {"La 5d": 76, "La 4f": 12, "Br 4p": 7, "Sb 5p": 1, "the rest": 4}, "states_at_the_fermi_level_per_eV_per_atom_of_its_element": {"La 5d": 0.81, "La 4f": 0.13, "Sb 5s": 0.001, "Sb 5p": 0.049, "Br 4p": 0.041}}, "ground_state": {"method": "r²SCAN+rVV10", "program": "our DFT code", "energy_above_hull_meV_per_atom": 70, "magnetic_order": "none"}, "notes_on_the_results": {"notes": ["Part of La 5d lies far down, among the s bands, which pull its lower mark down to −7.4 eV, so that isn't given as a value.", "Within 1.5 eV of the Fermi level the density of states, per eV and atom and averaged over about 0.1 eV, is highest (10.97) at +1.40 eV. Unaveraged, it is under 0.002, as in a gap or a very light band, from about −2.62 to −0.82 eV."]}, "run_times": {"this_property": ["Our DFT code, r²SCAN+rVV10 single point with density of states (20 atoms, 5×5×5 k-mesh, 8×8×8 k-mesh for the density of states): 2.5 min on 16 vCPUs (Intel Xeon)."]}}